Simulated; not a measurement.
{"formula": "Bi3FeO7", "space_group": "P2_1", "property": "vacancy", "of": {"defect": "Fe vacancy", "charge": 0}, "method": {"name": "r²SCAN+U (U = 2.5 eV on Fe) supercell, relaxed in a fixed cell", "program": "dft", "known_error": ""}, "notes": ["Only the neutral defect was calculated, though in a crystal with a gap a charged one may cost less.", "The values leave out spin–orbit coupling.", "The remaining notes are on the crystal's structure and ground state.", "In our tests on oxides, the gap in r²SCAN with a U missed measured ones by 0.5 eV on average, and was about as often too wide as too narrow.", "r²SCAN+U can choose the wrong magnetic order, or give one to a crystal that really has none."], "caution": "The crystal's structure or ground state is in some doubt; see the notes after the results.", "values": {"formation_energy_with_its_atom_put_in_its_element_eV": null, "element_as": null, "change_of_net_moment_muB": null}, "structure": {"cell": {"a": 6.353, "b": 7.566, "c": 6.683, "beta": 107.32}, "sites": [["Bi", "2a", 0.0103, 0, 0.4937], ["Bi", "2a", 0.4432, 0.7396, 0.4327], ["Bi", "2a", 0.4515, 0.4828, 0.9815], ["Fe", "2a", 0.0138, 0.251, 0.0164], ["O", "2a", 0.0528, 0.2887, 0.308], ["O", "2a", 0.0827, 0.6959, 0.3109], ["O", "2a", 0.109, 0.5005, 0.9503], ["O", "2a", 0.3123, 0.8199, 0.0909], ["O", "2a", 0.3424, 0.2084, 0.0365], ["O", "2a", 0.3481, 0.4963, 0.6493], ["O", "2a", 0.4249, 0.01, 0.6942]], "relaxed_in": "r²SCAN+U (U = 2.5 eV on Fe)", "starting_structure": "a calculated one from the Alexandria database"}, "ground_state": {"method": "r²SCAN+U", "program": "dft", "energy_above_hull_meV_per_atom": 63, "magnetic_order": "antiferromagnetic"}, "notes_on_the_results": {"notes": ["Its energy isn't settled. Of the 45 atoms over 5.1 Å away, it moves 1 by more than the 0.5 Å that is allowed. The largest such move is Bi's 0.62 Å, so the supercell may be too small for it, or the crystal unstable. In a supercell of 88 atoms that repeats every 9.9 Å, the calculation gave 5.87 eV for the vacancy, against Fe's fitted energy. Relaxed again without the vacancy, the supercell stays 0.06 eV above the undistorted crystal, so the vacancy is set against the undistorted one, with only 0.05 eV taken off for that. The cell's net moment changed by 4.00 μB. A lone vacancy's energy in this crystal may be very different, so nothing here counts as a value. A learned potential (PET-OMat) gave DFT its first guess. Four further starting structures for DFT had a new bond between two of the vacancy's anions, or one anion moved into the empty site. One of the second kind gave the lowest form.", "The remaining notes are on the crystal's structure and ground state.", "The crystal's relaxation began in space group C222_1 with 22 atoms in the primitive cell, and didn't keep that symmetry.", "The pattern of the opposed spins is in doubt, since the order that was lowest in rougher runs seems to lack a change of structure by which the ground state gained."]}, "run_times": {"this_property": ["The learned potential PET-OMat, relaxations of a supercell with a vacancy (87 atoms, 1 defect position): 3.5 min on 16 vCPUs (AMD EPYC).", "r²SCAN+U relaxation in a fixed cell, 20 runs (8 k-points, spin-polarised): from 2.9 min (87 atoms, 10 steps) to 7.0 min (87 atoms, 20 steps) on 16 vCPUs (AMD EPYC), summing to 95 min.", "r²SCAN+U single point, 6 runs (spin-polarised): from 27 s (44 atoms, 16 k-points) to 3.7 min (87 atoms, 32 k-points) on 16 vCPUs (AMD EPYC), summing to 16 min.", "Together these used 30 vCPU-hours.", "Its runs, timed or not, include those on the perfect crystal, but not any shared ones behind its element's energy."]}}